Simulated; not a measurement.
{"formula": "InF", "space_group": "P4/nmm", "property": "relaxed structure and formation energy", "method": {"name": "r²SCAN+rVV10", "program": "dft", "known_error": "On layered crystals in our tests, it missed measured formation enthalpies by 0.08 eV per atom and volumes by 1.9% on average; but in 131 F-rich crystals, r²SCAN+rVV10, mostly without a U, made every volume smaller than the measured one, by 6% on average. Its competing phases and elements may have used any of our builds. Put on one zero, their energies agreed within 0.13 meV per atom in nine of ten, but about one magnetic run in fifty ended in another state."}, "notes": ["The hull is built from a list of measured and predicted phases of these elements, in the same method. Most of those were relaxed by a learned potential and then loosely by DFT, which in a few left the potential's cell as it was.", "The states at the Fermi level are averaged over about 0.1 eV.", "The formation energy is relative to fcc In and F₂ molecules."], "caution": "Some of these results are doubtful; see the notes after them.", "values": {"formation_energy_eV_per_atom": -1.87, "energy_above_hull_meV_per_atom": 23, "cohesive_energy_eV_per_atom": 3.64, "band_gap_eV": 0.0, "states_at_fermi_level_per_eV_per_atom": 0.08, "unenhanced_sommerfeld_coefficient_mJ_per_K2_per_mol_of_atoms": 0.18, "density_g_per_cm3": 6.03, "volume_Å3_per_atom": 18.42, "magnetic_order": "none", "dimensions_of_bonding": 2, "is_polar": false, "nearest_neighbours_Å": {"In–F": 2.41}, "neighbours": {"In": "4 F at 2.41 Å [InF₄, all to one side, with angles of 69 and 107°]", "F": "4 In at 2.41 Å"}, "shortest_distances_of_other_pairs_Å": {"In–In": 3.41}, "lowest_mixture_of_other_formulas": [{"formula": "InF3", "space_group": "Pnma", "share_of_atoms": 0.667, "formation_energy_eV_per_atom": -2.841, "structure_is_by_analogy": true}, {"formula": "In", "share_of_atoms": 0.333}], "energy_above_that_mixture_meV_per_atom": 23}, "structure": {"origin_choice": 2, "cell": {"a": 3.889, "c": 4.873}, "sites": [["In", "2c", 0.25, 0.25, 0.2938], ["F", "2a", 0.75, 0.25, 0]], "relaxed_in": "r²SCAN+rVV10", "before_relaxation": {"source": "a calculated one from the Alexandria database", "space_group": "P4/nmm", "origin_choice": 2, "cell": {"a": 4.066, "c": 5.258}, "sites": [["In", "2c", 0.25, 0.25, 0.2703], ["F", "2a", 0.75, 0.25, 0]]}}, "notes_on_the_results": {"notes": ["A learned potential took the relaxation's first steps, and DFT finished it. Its relaxation looked for no distortion of lower symmetry, except any that an order of spins or orbitals brings. A separate calculation of its harmonic phonons, in the same method, gave an imaginary mode. That may mean that the crystal would distort at 0 K, but in a metal or a magnet it can also be only an error of that calculation. These values are for the structure as given.", "Through its 4 F, In shares edges with 4 In, and corners with 4 In (In–F–In 107°).", "The strongest bonds, judged by their lengths, form layers, and the shortest contact between those is In–In at 3.41 Å.", "The InF₃ in the mixture lies 9 meV per atom below a measured form, which is in space group R-3c (COD 1535574).", "Another structure of this formula, one built by analogy with a form of TlF, in space group Pbcm, lies 13 meV per atom above the crystal.", "No moments survive from a start with parallel spins.", "Its electrons could fill whole bands, but these overlap the next by at least 1.04 eV."]}, "run_times": {"relaxation_and_ground_state": ["The learned potential PET-MAD, first guess at the structure, which DFT may not use (4 atoms): 17 s on 4 vCPUs (AMD EPYC).", "r²SCAN+rVV10 single point, 3 runs (4 atoms): from 4 s (256 k-points, light settings) to 10 s (108 k-points, spin-polarised) on 4 vCPUs, summing to 21 s.", "r²SCAN+rVV10 relaxation (4 atoms, 490 k-points, 10 steps): 12 s on 4 vCPUs (AMD EPYC).", "r²SCAN+rVV10 relaxation (4 atoms, 2,880 k-points, 7 steps): 10 s on 16 vCPUs (AMD EPYC).", "r²SCAN+rVV10 single point with band energies (4 atoms, 588 k-points, bands at 258 k-points): 15 s on 4 vCPUs (Intel Xeon).", "Together these used 7.0 vCPU-minutes."]}}